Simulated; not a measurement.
{"property": "migration barrier of a dopant or an impurity", "host": "InP", "host_structure": "zinc-blende", "guest": "Na", "defect": "interstitial Na", "charge": 1, "unpaired_electrons": 0, "choice_of_charge": "Only this charge was tried. It needn't be the stable one at a given Fermi level.", "definition": "The highest point of the lowest path that was found on which the guest can travel without end in at least one direction, counted from the defect's lowest form (a form is a relaxed local minimum), at a fixed charge and spin. As for diffusion in equilibrium, the path needn't pass through that form, though a guest that starts there has to get out of it first. The guest may take a host atom's site while that atom stays beside it (within 3.3 Å for the lowest form, unless the path has a lower one, and about 4.7 Å on the way, or 0.3 Å more in the larger cell). It leaves out the energy to form the defect, and any trapping at others.", "method": "Plane-wave PAW DFT in our DFT code, on the host's r²SCAN lattice, with the supercell fixed and all atoms free. Forms were relaxed from many starts and joined by climbing-image elastic bands, in r²SCAN at 420 eV, in 64 sites with 2×2×2 k-points. The search then went on from its low forms and hops in 216 sites with one mean-value k-point. In all it took 44 relaxations and 10 bands in r²SCAN. r²SCAN's barrier is from single points on the deciding structures, at 520 eV with 2×2×2 k-points. HSE06's adds to each of those the change from r²SCAN to HSE06 in the 64-site cell, where both relaxed the forms and the bands. HSE06 had no search of its own. The barrier has no spin polarisation. Single points at 420 eV, with the searches' k-points, then tested the lowest form and the highest saddle against r²SCAN's triplet and, if that lay under 2.5 eV above, against a start with opposite spins. Warnings about magnetism can come from those. A charged cell has a uniform background, and no correction, which would nearly cancel in a barrier. There is no zero-point, thermal, spin–orbit or added dispersion term.", "known_errors": "Against measured barriers of interstitials, r²SCAN missed 13 in covalent semiconductors, mostly silicon, by 0.11 eV on average (at worst 0.75 too low); 5 of H, Li and He in TiO₂, SnO₂ and In₂O₃ by 0.42 eV on average (at worst 1.15 too low); and 10 loosely measured ones, most in nitrides, by 0.43 eV on average (at worst 1.15 too low). HSE06 did about as well. None was of a halogen or in HfO₂, ZrO₂ or Al₂O₃, and a measured barrier can include trapping or be along a harder direction. The search can miss a lower form or path. A second one, with other random starts and twice the effort, moved 3 of 97 barriers by over 0.1 eV. VASP, on the same structures, came within 0.02 eV of 18 r²SCAN barriers of closed-shell defects in hosts with a gap, on average, and 0.11 at worst.", "migration_barrier_eV": {"r2SCAN": 0.9, "HSE06": 0.91}, "r2SCAN_barrier_is_for_travel": "in all three dimensions", "directions": {"about": "These are r²SCAN's as relaxed, and those by extent count from form A. Directions and planes are in the conventional cell, and stand for their equivalents, which together may span more dimensions than one path does. All but the lowest had a lighter search, and so are upper bounds.", "r2SCAN_barriers_by_extent_of_travel_eV": {"in all three dimensions": 0.9}}, "path": {"about": "Structures and energies here are r²SCAN's as relaxed, before the final single points, and energies count from form A. A letter stands for all of a form's copies by symmetry, and a hop may be taken either way. Up to five of the lowest forms are listed, with those on the path. Other atoms than those named may lie well off their sites.", "forms": {"A": {"r2SCAN_energy_eV": 0.0, "is": "Na between the sites. Nearest to the guest are 4 P at 2.62 Å and 6 In at 3.06 Å."}, "B": {"r2SCAN_energy_eV": 0.16, "is": "Na between the sites. Nearest to the guest are 4 In at 2.79 to 2.80 Å and 6 P at 2.93 Å."}}, "hops": [{"hop": 1, "between": ["A", "B"], "largest_moves": "Na by 2.5 Å", "r2SCAN_energies_along_it_eV": [0.0, 0.39, 0.9, 0.66, 0.31, 0.16], "is_the_highest": true}], "a_sequence_of_hops_that_repeats": [1, 1], "at_the_highest_saddle": "Nearest to the guest are 3 P at 2.55 Å and 3 In at 2.73 Å."}, "r2SCAN_as_relaxed_by_sites_in_the_supercell_eV": {"64": 0.91, "216": 0.9, "64, for the larger cell's form and saddle": 0.91}, "structures": {"about": "The cells are the host's r²SCAN ones. The atoms are those within 4.5 Å of the guest, in Å from it, as r²SCAN relaxed them. The saddle needn't lie beside the lowest form.", "space_group": "F-43m (216)", "conventional_cell_ang": [[5.907, 0.0, 0.0], [0.0, 5.907, 0.0], [0.0, 0.0, 5.907]], "supercell_ang": [[0.0, -17.722, 0.0], [-17.722, 0.0, 0.0], [0.0, 0.0, -17.722]], "lowest_form": ["Na 0.00 0.00 0.00", "P 1.51 -1.51 -1.51", "P 1.51 1.51 1.51", "P -1.51 -1.51 1.51", "P -1.51 1.51 -1.51", "In 0.00 0.00 -3.06", "In 0.00 0.00 3.06", "In 3.06 0.00 0.00", "In -3.06 0.00 0.00", "In 0.00 -3.06 0.00", "In 0.00 3.06 0.00"], "highest_saddle": ["Na 0.00 0.00 0.00", "P 2.29 0.79 0.79", "P -0.79 -2.29 0.79", "P -0.79 0.79 -2.29", "In 0.87 2.44 -0.87", "In -2.44 -0.87 -0.87", "In 0.87 -0.87 2.44", "In -2.18 2.18 2.18", "P 2.19 -2.19 -2.19", "P -0.71 0.71 3.69", "P -0.71 3.69 0.71", "P -3.69 0.71 0.71", "In 3.72 -0.73 -0.73", "In 0.73 -3.72 -0.73", "In 0.73 -0.73 -3.72"]}, "warnings_in_any_run_including_those_set_aside": {"cutoff_below_recommended": "The cutoff of 420 eV is below the recommended 500 eV.", "neb_end_point": "The first end point is at least 0.171 eV higher than another geometry on the same side of the energy maximum, so the barrier from this end point is underestimated.", "lost_moment": "An atom or the cell lost its initial magnetic moment."}, "run_times": ["a first look at one charge, with several r²SCAN relaxations side by side, in our DFT code (65 atoms): 499 s on 16 vCPUs (AMD EPYC).", "a stretch of the search, which is many r²SCAN relaxations and elastic bands, in our DFT code (65 atoms): 2,516 s on 16 vCPUs (AMD EPYC).", "r²SCAN single point, in our DFT code, 2 runs (65 atoms): 44 to 54 s each on 16 vCPUs (AMD EPYC).", "a stretch of the search, which is many r²SCAN relaxations and elastic bands, in our DFT code (217 atoms): 1,183 s on 32 vCPUs (AMD EPYC).", "r²SCAN single point, at the higher cutoff and on the finer mesh, in our DFT code, 3 runs (217 atoms): 381 to 437 s each on 16 vCPUs (AMD EPYC).", "relaxations in r²SCAN and then in HSE06, in our DFT code, 2 runs (65 atoms): 229 to 240 s each on 16 vCPUs (AMD EPYC).", "elastic bands in r²SCAN and then in HSE06, with their ends' relaxations, in our DFT code (65 atoms): 623 s on 16 vCPUs (AMD EPYC).", "HSE06 single point, in our DFT code (65 atoms): 218 s on 16 vCPUs (AMD EPYC).", "r²SCAN single points that test a closed shell against spin-polarised states, in our DFT code (217 atoms): 431 s on 32 vCPUs (AMD EPYC).", "r²SCAN and HSE06 single points that test a closed shell against spin-polarised states, in our DFT code, 2 runs (65 atoms): 697 to 1,145 s each on 16 vCPUs (AMD EPYC)."]}